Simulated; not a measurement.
{"formula": "C9H10ClF2NPd", "space_group": "P-1", "property": "spin–orbit splittings at the band edges", "method": {"name": "r²SCAN with spin–orbit coupling", "program": "dft", "known_error": "In our tests on 11 semiconductors with no atom heavier than tellurium, r²SCAN's split-off energies were typically 5% under the measured ones (in Carrier and Wei, arXiv:cond-mat/0403409), while its gaps are usually too narrow, and its spin splittings have had only one test against measurement (Sakano et al., arXiv:1205.3005)."}, "notes": ["The bands, and so the gap, were made self-consistent with spin–orbit coupling, with no atom moved.", "The crystal has an inversion, which with time reversal keeps every level twofold, so no band's spins are split.", "Coordinates of k are in the reciprocal axes of the conventional cell.", "The remaining notes are on the crystal's structure and ground state.", "In a crystal of molecules, the gap in r²SCAN+rVV10 was typically 35 to 45% narrower than by G₀W₀ in our tests."], "structure": {"cell": {"a": 7.337, "b": 8.33, "c": 8.917, "alpha": 80.07, "beta": 65.95, "gamma": 72.99}, "sites": [["N", "2i", 0.1545, 0.2137, 0.2306], ["H", "2i", -0.0005, 0.3323, 0.4561], ["H", "2i", 0.041, 0.5836, 0.849], ["H", "2i", 0.0472, 0.1097, 0.4746], ["H", "2i", 0.1496, 0.7669, 0.5956], ["H", "2i", 0.1386, 0.4731, 0.2042], ["H", "2i", 0.2232, 0.3745, 0.0165], ["H", "2i", 0.313, 0.6344, 0.2014], ["H", "2i", 0.3374, 0.0289, 0.6459], ["H", "2i", 0.3757, 0.2382, 0.3174], ["H", "2i", 0.4686, 0.2044, 0.1059], ["Pd", "2i", 0.1306, 0.024, 0.1206], ["C", "2i", 0.0029, 0.2223, 0.4025], ["C", "2i", 0.1169, 0.38, 0.1444], ["C", "2i", 0.3324, 0.8868, 0.2127], ["C", "2i", 0.3685, 0.1669, 0.2284], ["C", "2i", 0.3699, 0.2725, 0.6566], ["C", "2i", 0.3838, 0.712, 0.2354], ["C", "2i", 0.4192, 0.099, 0.6773], ["C", "2i", 0.4301, 0.9808, 0.2589], ["C", "2i", 0.4688, 0.3657, 0.6984], ["Cl", "2i", 0.1162, 0.8013, 0.0003], ["F", "2i", 0.2253, 0.3538, 0.5947], ["F", "2i", 0.4176, 0.5347, 0.6755]], "relaxed_in": "r²SCAN+rVV10", "starting_structure": "a measured one from the Crystallography Open Database"}, "values": {"r²SCAN_gap_without_the_coupling_eV": 3.02, "r²SCAN_gap_with_the_coupling_eV": 2.98, "valence_top_at": "near k = (0.04, −0.33, 0.42)", "conduction_bottom_at": "near k = (0.35, 0.21, 0.17)", "valence_spin_splitting_meV": 0, "valence_spin_splitting_coefficient_α_eV_Å": 0, "conduction_spin_splitting_meV": 0, "conduction_spin_splitting_coefficient_α_eV_Å": 0}, "ground_state": {"method": "r²SCAN+rVV10", "program": "dft", "energy_above_hull_meV_per_atom": 256, "magnetic_order": "none"}, "notes_on_the_results": {"notes": ["Without the coupling, neither edge is a threefold level that lies clear of the other bands, so no split-off energy is given.", "The remaining notes are on the crystal's structure and ground state.", "Its volume ends 5% smaller than in the measured structure from which it began. The calculation leaves out thermal and zero-point expansion."]}, "run_times": {"this_property": ["r²SCAN single point, 2 runs (48 atoms): 15 s (3×3×3 k-mesh) and 15 s (80 k-points) on 16 vCPUs (Intel Xeon).", "r²SCAN single point with band energies, 3 runs (48 atoms, 3×3×3 k-mesh): from 11 s (bands at 30 k-points) to 35 s (bands at 91 k-points) on 16 vCPUs, summing to 64 s.", "r²SCAN+SOC single point with band energies (48 atoms, 3×3×3 k-mesh, with a search for the band edges over many further k-points): 39 s on 16 vCPUs (Intel Xeon).", "Together these used 35 vCPU-minutes."]}}